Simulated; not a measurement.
{"formula": "CaCrNpO6", "space_group": "P-31c", "property": "Mössbauer parameters", "of": {"nucleus": "237Np"}, "method": {"name": "r²SCAN", "program": "dft", "known_error": "In our tests its isomer shifts missed 6 measured ones by 6 mm/s on average, of a range of 92."}, "notes": ["The parameters are for atoms at rest. They are calculated with harder PAW data than usual. Velocities are for the γ ray of 59.54 keV. They are calculated without the U, on the structure and in the magnetic order that r²SCAN+U gave. The coupling is eQVzz, for the ground level's tabulated quadrupole moment Q of +3886 mb (Stone, IAEA, INDC(NDS)-0833, 2021).", "The isomer shift is against NpAl₂, from the density at the nucleus by a straight line that is fitted to the measured shifts of 6 sites. So few sites, of which only one is in a metal, make the known error itself unsure. The one of Np(VI) was missed by 16 mm/s when it was left out of the fit. We haven't compared this nucleus's calculated couplings with measured ones.", "Spin–orbit coupling is left out, which can move the gradients at and beside Np. In our tests it moved some heavy elements' by next to nothing, and Bi's in Bi₂Se₃ by over half.", "The gradients are those of the magnetic state, whose order, uneven filling of the orbitals or slight distortion can give a site a gradient or an asymmetry that the structure's symmetry forbids.", "The remaining notes are on the crystal's structure and ground state.", "The ground state's two gaps alone don't show whether spin–orbit coupling has inverted the bands.", "In our tests on oxides, the gap in r²SCAN with a U missed measured ones by 0.5 eV on average, and was about as often too wide as too narrow.", "With spin–orbit coupling a gap in r²SCAN+U is usually too narrow, unless the bands are inverted, so it needn't be nearer the real one than the gap without.", "r²SCAN+U can choose the wrong magnetic order, or give one to a crystal that really has none."], "caution": "Some of these results are doubtful; see the notes after them.", "structure": {"cell": {"a": 5.283, "c": 9.926}, "sites": [["Ca", "2b", 0, 0, 0], ["Cr", "2c", "1/3", "2/3", 0.25], ["Np", "2d", "2/3", "1/3", 0.25], ["O", "12i", 0.0052, 0.3636, 0.143]], "relaxed_in": "r²SCAN+U (U = 1 eV on Cr and 1 eV on Np)", "starting_structure": "a calculated one from the Alexandria database"}, "values": {"sites": {"Np": {"isomer_shift_mm_per_s": -79, "quadrupole_coupling_mm_per_s": null}}}, "ground_state": {"method": "r²SCAN+U", "program": "dft", "energy_above_hull_meV_per_atom": 148, "magnetic_order": "ferromagnetic", "kind_of_order_is_decided_in_this_method": false}, "notes_on_the_results": {"notes": ["At Np the calculation gives a quadrupole coupling eQVzz of +62.50 mm/s, from Vzz = +31.9 along c and η = 0, with Vzz in 10²¹ V/m².", "No quadrupole coupling is given as a value, since the f shell may be partly filled, and this calculation can't be relied on for which of its orbitals are filled.", "No hyperfine field is given, since at Np it usually comes mostly from the 5f electrons' orbital moment, which needs spin–orbit coupling.", "By the DFT code in r²SCAN the crystal is a metal, with moments of up to 2.26 μB, so these values are of another state than the DFT code's in r²SCAN+U.", "The remaining notes are on the crystal's structure and ground state.", "The magnetic order is undecided, since the lowest states are too close to rank with confidence.", "The gap depends on the order: in r²SCAN+U and on the same k-points, another state, with opposed spins and no net moment, has a gap that is 0.06 eV wider.", "The electrons with a U may settle in several states, and this is the lowest that a search found in this cell."]}, "run_times": {"this_property": ["r²SCAN single point (18 atoms, 48 k-points, spin-polarised): 37 s on 4 vCPUs (Intel Xeon).", "r²SCAN single point (18 atoms, 500 k-points, spin-polarised): 52 s on 16 vCPUs (Intel Xeon).", "r²SCAN single point with electric field gradients, 2 runs (18 atoms, spin-polarised, 800 eV cutoff): 2.1 min (500 k-points) and 3.1 min (1,008 k-points) on 16 vCPUs (Intel Xeon).", "Together these used 1.7 vCPU-hours."]}}